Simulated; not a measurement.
{"material": "amorphous Si₈₈Al₁₂ oxide", "nominal_atomic_percent": {"Al": 4.08, "O": 65.99, "Si": 29.93}, "how_its_cells_were_made": "The learned potential PET-MAD-S 1.6 cooled 6 melts of about 100 atoms (starting temperature 4200 to 4500 K) at 92 to 99 K/ps, with its pressure corrected to DFT's, to 45% of their starting temperature, and then to 300 K in a few ps. VASP, in r²SCAN+rVV10 without spin, then relaxed each glass's atoms and volume at 0 K. Springs kept the hot anions from pairing. So fast a quench leaves more disorder than a real glass has, and the composition may really crystallise or unmix.", "cell": "Number 2 of 6. One cell's values scatter about the glass's.", "atoms_in_the_cell": {"Al": 4, "O": 66, "Si": 30}, "structure": {"method": "A learned potential's quench, last relaxed in r²SCAN+rVV10 by our DFT code.", "cubic_cell_side_angstrom": 11.206, "positions_angstrom": {"Al": [[10.34, 8.29, 7.68], [4.33, 9.44, 10.13], [8.49, 0.27, 2.74], [9.53, 5.98, 8.58]], "O": [[5.89, 9.65, 10.83], [3.98, 1.01, 0.48], [5.65, 1.78, 4.59], [1.27, 6.62, 3.16], [4.25, 3.78, 3.01], [6.36, 10.79, 6.68], [10.08, 4.85, 7.42], [6.56, 7.48, 9.4], [2.38, 10.64, 1.85], [6.39, 7.43, 6.7], [4.33, 6.73, 8.08], [3.19, 3.47, 0.72], [9.64, 7.82, 3.37], [3.1, 6.23, 1.36], [1.98, 9.68, 7.2], [0.41, 9.23, 2.47], [8.73, 0.48, 6.02], [6.82, 4.8, 0.4], [8.19, 9.05, 5.73], [4.19, 9.6, 5.76], [9.34, 2.43, 8.19], [3.78, 6.12, 3.94], [9.43, 1.35, 3.7], [3.03, 8.43, 2.82], [5.8, 2.74, 7.07], [1.34, 7.52, 11.02], [4.88, 2.53, 9.79], [8.97, 0.39, 9.95], [8.74, 5.37, 9.93], [7.02, 7.46, 0.77], [4.7, 0.07, 2.88], [1.53, 4.08, 2.93], [7.13, 10.82, 4.13], [1.88, 9.98, 4.52], [9.75, 9.83, 8.11], [8.85, 7.24, 7.46], [7.86, 2.89, 5.35], [8.38, 9.07, 10.29], [3.91, 7.9, 10.69], [10.35, 5.22, 3.78], [5.74, 4.44, 4.97], [1.89, 5.97, 7.7], [0.69, 3.09, 7.99], [2.34, 2.25, 9.89], [8.28, 2.85, 10.54], [0.09, 7.53, 6.5], [1.15, 0.58, 8.39], [8.22, 6.45, 4.96], [9.16, 10.06, 2.04], [3.95, 4.21, 8.05], [10.38, 2.64, 5.84], [2.68, 1.8, 2.67], [2.49, 7.61, 5.67], [10.93, 2.05, 10.2], [1.2, 5.28, 5.35], [2.9, 5.59, 10.04], [6.54, 4.29, 9.01], [8.38, 5.77, 2.31], [10.6, 7.32, 9.26], [10.91, 9.65, 10.39], [3.84, 0.24, 7.59], [7.06, 1.14, 2.24], [10.16, 7.8, 0.82], [5.01, 9.2, 8.26], [5.89, 5.85, 2.62], [2.92, 10.31, 9.7]], "Si": [[4.87, 10.34, 7.02], [6.95, 8.45, 10.69], [2.59, 9.21, 5.76], [6.05, 0.75, 3.42], [2.84, 6.84, 2.84], [5.29, 3.41, 8.47], [7.63, 10.57, 5.7], [3.24, 5.6, 8.47], [7.91, 7.5, 6.15], [7.02, 5.99, 1.48], [2.86, 3.36, 2.31], [0.76, 5.22, 3.8], [6.25, 2.99, 5.52], [9.12, 1.86, 5.19], [4.97, 5.05, 3.66], [2.81, 6.83, 11.08], [9.35, 1.94, 9.74], [3.47, 0.59, 1.96], [10.11, 8.76, 2.15], [1.88, 9.57, 2.94], [0.97, 2.0, 9.15], [10.42, 3.3, 7.32], [9.16, 6.3, 3.62], [11.07, 8.05, 10.7], [1.38, 6.59, 6.3], [5.62, 7.63, 8.11], [7.6, 4.31, 10.27], [2.44, 10.83, 8.27], [9.48, 10.1, 9.68], [3.63, 2.35, 10.82]]}}, "density": {"method": "The volume that VASP's r²SCAN+rVV10 gave after the learned potential's quench.", "known_error": "It was 4% from the measured density (root mean square) in 45 oxide glasses and dense films.", "g_per_cm3": 2.37}, "thermal_conductivity": {"method": "Calculated by the harmonic theory of Allen and Feldman, in r²SCAN+rVV10 without spin, by our plane-wave PAW DFT code. That relaxed the cell's atoms again at its volume, to 0.003 eV/Å, and found its force constants by perturbation theory, at 500 eV and Γ. They were interpolated to 4×4×4 wavevectors, with the long-ranged forces of the Born charges. A mode's diffusivity sums its couplings to the others by the heat flux, and we gave that sum's delta function a Gaussian's standard deviation of 1.5 meV, which is four spacings of the lower half of the modes. The modes have Bose–Einstein statistics, and the structure is frozen at every temperature. Anharmonicity, the long free paths of sound waves, any electrons' heat and a film's interfaces are left out.", "known_error": "It usually reads low, and it failed its check on films. For about 55 bulk oxide glasses at room temperature, it gave a median 0.8 of the measured value, and 0.65 to 1.1 for eight in ten. About a quarter of those were measured as diffusivities, which we multiplied by our own heat capacities. For 19 oxide and nitride films the median was 0.8 too, but that range was 0.5 to 1.6, and it predicted the changes between one laboratory's films no better than assuming none. In–Zn and In–Ga–Zn oxides read 0.45 to 0.75, and no oxide of Hf or Zr could be checked. Other temperatures are nearly unchecked, and the cold values can be much lower still, as Si₃N₄'s was at 100 K.", "at_300_k_w_per_m_k": 0.924, "along_x_y_and_z_at_300_k_w_per_m_k": [0.977, 0.866, 0.93], "by_temperature_w_per_m_k": {"100 K": 0.443, "150 K": 0.626, "200 K": 0.756, "250 K": 0.852, "300 K": 0.924, "400 K": 1.02, "500 K": 1.09, "600 K": 1.13}}, "dielectric_response": {"method": "Perturbation theory in r²SCAN+rVV10 by our DFT code, on a shifted 2×2×2 mesh, with the ions' part from the harmonic modes at Γ. One soft mode can dominate that part in a cell.", "known_error": "These weren't themselves checked against measurements. In 356 oxide cells both constants were a median 2% above those of a method in VASP, whose static constant erred by about 25% against measured oxides. That one was 1.6 to 1.8 times too high for five of nine films with much La or Zr, and only 0.4 to 0.6 of the four highest measured constants, those of Nb₂O₅, SrTa₂O₆, LaLuO₃ and a bismuth borate.", "electronic_dielectric_constant": 2.24, "static_dielectric_constant": 4.13, "mean_born_charges_e": {"Al": 2.58, "O": -1.61, "Si": 3.21}}, "run_times": ["r²SCAN+rVV10 relaxation, perturbation theory with a field and Allen–Feldman sums in our DFT code (100 atoms): 391 s on 16 vCPUs (AMD EPYC)."]}